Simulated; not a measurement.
{"formula": "Ga3AlN4", "space_group": "Cm", "property": "band gap's change with temperature", "method": {"name": "the non-adiabatic theory of Allen, Heine and Cardona, with r²SCAN's electrons and harmonic phonons from displaced atoms in a supercell, and a learned potential's thermal expansion", "program": "VASP 6.6.1, with our DFT code for the Born charges, the electronic permittivity and the expansion's effect on the gap; UPET 0.3.1 for the learned potentials; phonopy 4.13.0 to test the phonons; and our own scripts for the force constants, the longest polar waves, Fröhlich's estimate and the expansion", "known_error": "In our tests on tetrahedral group IV, III–V and II–VI semiconductors, 12 slopes near 300 K were typically 12% off measurement, mostly too gentle, and 15 zero-point shifts 40% off (most against the values in Miglio et al., arXiv:2011.12765), mostly too large in size, but other crystals may err far more: in LiH the method missed nearly all of the gap's measured fall from 0 to 300 K."}, "notes": ["Each shift, and each change of the cell, is from the static crystal, whose atoms are at rest. A band edge's shift is positive upward in energy. The edges' wave vectors are the ground state's, and a real or warm crystal may order its valleys otherwise. Excitons, spin–orbit coupling and the phonons' anharmonicity are left out.", "The thermal expansion is by the quasi-harmonic approximation to first order, in the learned potential PET-OMAD, on a structure that the potential relaxed and DFT didn't. Its strains are put on the cell that is given, and DFT gives their effect on the gap.", "Such potentials' expansions are typically 10 to 20% off measurement, and sometimes far more, and they often err on which axis expands more.", "The phonons were calculated in one supercell, of 96 atoms and with one wave vector for its electrons, and interpolated to a mesh of 24×24×14, with a correction for longer polar waves.", "A broadening of the levels by 20 meV leaves the polar phonons' part of the slope unsure by about 20%, and usually too steep.", "The interpolation has the atoms' dipoles but not their quadrupoles, which overstates the piezoelectric coupling to sound, and can steepen the gap's fall by a few hundredths of a meV/K.", "Fröhlich's binding, αħω, is what the field of the polar phonons alone would give a carrier at its band edge, and is only for comparison. Its mass is the square of the mean of √m over directions and over the edge's bands, a polar phonon's energy from the edge.", "The gap at 300 K is the ground state's gap plus the shift, so it has that gap's error.", "The remaining notes are on the crystal's structure and ground state.", "The gap in r²SCAN is typically 20 to 30% too narrow, by our tests."], "values": {"slope_at_300_K_meV_per_K": -0.43, "zero_point_shift_meV": -292, "shift_at_300_K_meV": -360, "change_from_0_to_300_K_meV": -68, "band_gap_at_300_K_in_r²SCAN_eV": 2.54, "by_vibrations_at_a_fixed_lattice": {"slope_at_300_K_meV_per_K": -0.33, "zero_point_shift_meV": -232, "shift_at_300_K_meV": -287}, "by_thermal_expansion": {"slope_at_300_K_meV_per_K": -0.1, "zero_point_shift_meV": -60, "shift_at_300_K_meV": -73}, "valence_edge_at_a_fixed_lattice": {"at": "Γ", "slope_at_300_K_meV_per_K": 0.16, "zero_point_shift_meV": 128, "shift_at_300_K_meV": 155}, "conduction_edge_at_a_fixed_lattice": {"at": "Γ", "slope_at_300_K_meV_per_K": -0.17, "zero_point_shift_meV": -104, "shift_at_300_K_meV": -132}, "frohlich_coupling": {"hole": 1.5, "electron": 0.51}, "frohlich_binding_meV": {"hole": 144, "electron": 49}, "frohlich_mass_m_e": {"hole": 2.0, "electron": 0.22}, "mean_electronic_permittivity": 5.1, "mean_static_permittivity": 9.3, "mean_polar_phonon_meV": 96, "mean_phonon_meV": 56, "rms_displacement_along_one_axis_pm": {"N": {"0 K": 4.8, "300 K": 6.1}, "Al": {"0 K": 4.2, "300 K": 5.7}, "Ga": {"0 K": 3.5, "300 K": 5.7}}, "volume_change_in_a_learned_potential_percent": {"0 K": 0.79, "300 K": 0.94}, "axes_change_at_300_K_in_a_learned_potential_percent": {"a": 0.35, "b": 0.27, "c": 0.29}}, "measured": ["Measured on AlGa3N4 (alloy, P63mc): band gap 3.95 eV (film, 106 nm, 300 K, spectroscopic ellipsometry).", "Measured on Al0.25Ga0.75N (alloy, amorphous): optical gap 4.1 eV (film, from transmission cutoff near 300 nm, UV-visible transmission).", "Measured on Al0.25Ga0.75N (alloy): optical gap 4.2 eV (film, nanostructure, 10 K, approximate absorption edge, waveguide layer in GaN quantum dot heterostructure, photoluminescence excitation)."], "structure": {"cell": {"a": 11.647, "b": 3.164, "c": 5.477, "beta": 118.05}, "sites": [["Ga", "2a", 0, 0, 0], ["Ga", "2a", 0.2487, 0, 0.5817], ["Ga", "2a", 0.498, 0, 0.4964], ["Al", "2a", 0.7482, 0, 0.0808], ["N", "2a", 0.1908, 0, 0.1837], ["N", "2a", 0.4379, 0, 0.7712], ["N", "2a", 0.6879, 0, 0.6937], ["N", "2a", 0.9332, 0, 0.2651]], "relaxed_in": "r²SCAN", "starting_structure": "an ordered model of a disordered alloy, made by putting other elements into a structure from the Materials Project or the Crystallography Open Database and relaxing it with the learned potential PET-OMat"}, "ground_state": {"method": "r²SCAN", "program": "our DFT code", "energy_above_hull_meV_per_atom": 4, "band_gap_eV": 2.9, "magnetic_order": "none"}, "notes_on_the_results": {"notes": ["A second learned potential, PET-MAD, gives its own expansion, likewise of a structure that it relaxed, which moves the gap by −53 meV at 0 K and −64 meV at 300 K, with a slope of −0.082 meV/K.", "Halving that mesh moves the shifts at 0 and 300 K by 14 and 11 meV, and the slope by 0.01 meV/K.", "In VASP's runs for the vibrations, the gap between the wave vectors of the ground state's edges is 2.88 eV before any shift."]}, "run_times": {"this_property": ["Our DFT code, r²SCAN single point, 8 runs (8 atoms): from 8 s (200 k-points) to 13 s (432 k-points) on 4 vCPUs (AMD EPYC), summing to 91 s.", "Our DFT code, r²SCAN DFPT permittivity and Born charges with their ground state (8 atoms, 200 k-points, further k-points of its own for the field's response): 10 s on 16 vCPUs (AMD EPYC).", "The learned potential PET-OMAD, relaxation, and quasi-harmonic phonons in supercells (8-atom unit cell): 2.5 min on 4 vCPUs (AMD EPYC).", "Our DFT code, r²SCAN single point with band energies, 7 runs (8 atoms, 120 k-points): from 5 s to 10 s (both of those: bands at 60 k-points) on 4 vCPUs (AMD EPYC), summing to 57 s.", "The learned potential PET-MAD, relaxation, and quasi-harmonic phonons in supercells (8-atom unit cell): 3.7 min on 4 vCPUs (AMD EPYC)."]}}